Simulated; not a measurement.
{"film": "amorphous In–Zn oxide (In:Zn = 1:3)", "defect": "one H in an oxygen vacancy", "series": "Single H atoms in oxygen vacancies in amorphous In–Zn oxide (In:Zn = 1:3), from site to site", "method": "Plane-wave PAW DFT in our DFT code, at the one k-point (¼, ¼, ¼) and at the film's own fixed lattice. r²SCAN found the structures, with the middle of a smooth cutoff at 330 eV in the searches and then at 540 eV. HSE06, DD-PBE0 and HISS are single points at those structures, at 510 eV. DD-PBE0 has 1/ε∞ = 0.252 of exact exchange, by the film's calculated ε∞, and HISS is a double range-separated hybrid. An even number of electrons was relaxed without spin, and then tested for a lower magnetic state in r²SCAN, but in the hybrids only at saddles with a narrow gap. \"HSE06, relaxed\" is no single point, but has each structure converged again in HSE06. At each charge DFT relaxed starting structures about the site, and for a full shell that stayed there a learned potential proposed more. The lowest form at the site was taken, which needn't be the lowest in the cell. Where hops were searched, it then settled, step by step, into any lower minimum that it reaches with its electrons kept, either over less than 0.2 eV or, if that minimum is no hop away, by a way no higher than its lowest hop. Values are for the settled form unless they say otherwise. Only forms with the H on metal were searched, and a hydroxyl beside trapped electrons may lie lower. Further electrons count as the defect's if a metal within 4.2 Å of the H has a good share of them, so their trap may be a new bond beside it. Some starts at −1 moved metals or an O by 1 to 3 Å to make room for one, and how fast such a form arises is unknown. The learned potential followed up only the first round of those starts, and only where that gave a new or lower form. A formation energy has the Fermi level at the conduction edge, counts O from ½O₂ and H from ½H₂ at rest, and has Kumagai and Oba's correction for a charge's images. A level (q/q′) is the Fermi level at which those charges tie. Levels are counted from the same method's conduction edge in the perfect cell, with its atoms at rest, so a negative one is in the gap and a positive one in the band. That edge is at Γ, from a 2×2×2 mesh. Electrons that spread over more than a quarter of the atoms are the band's, and give no value. Atoms' shares and charges, lengths and harmonic wavenumbers are r²SCAN's. A free energy adds the ideal gas and three modes for each atom that comes or goes, and no other change in the film's vibrations or edges. To see whether the glass itself had relaxed, each full shell's form was undone, with any missing O put back in the best of up to 25 holes. A form one hop away wasn't, and may include such a gain. It's the end of one of the lowest few hops, and others may end lower. In, Ga and Zn count as bonded to O within 2.65, 2.35 and 2.5 Å, and to H within 2.45, 2.2 and 2.25. A bond to O is broken or made if it passes that by 0.15 Å on both sides. Coordinates are in Å from the O, the vacant site, the H or the middle of two H.", "film's_making": "The film is modelled by 7 cubic, periodic and stoichiometric cells of 153 atoms, with no surface and no hydrogen of their own. A learned potential cooled each from a melt, at 30 K/ps from 1,900 to 700 K, at no pressure. Most compositions were cooled more slowly, but those like this one then tend to crystallise. 3 more of this film's cells were dropped for beginning to crystallise. r²SCAN relaxed the cells to zero pressure, though a cube keeps a shear stress of about 1 GPa, and aged them: it put a vacancy (neutral, and +2) or a proton at each O, or a hydride beside each metal atom, relaxed, undid that and relaxed again, and kept any form that was over 0.04 eV lower with no O–O or metal–metal bond. A wider search can still find lower ones. A sputtered or ALD film isn't made so, and its structure may differ.", "known_errors": "At 34 sites r²SCAN's search was repeated with twice the effort and another seed. Of their 60 forms, 49 kept their energy within 0.05 eV. Seven came out lower, by up to 0.4 eV (about 30% of r²SCAN's gap), and four higher, by up to 0.75. Forms in five compositions were relaxed again in cells eight times as large, in r²SCAN at the lower cutoff and with no new search. Some bare vacancies then gave their electrons to the band, and fell by 0.4 to 1.5 eV (30% of r²SCAN's gap or more), so the small cell can hold forms that a film wouldn't. They were all three neutral ones whose filled level lay within 0.3 eV of the conduction edge, three of 13 from there to 0.7, and seven of nine at +1 within 0.6, but none of 13 deeper forms. With electrons kept at the defect, 39 levels moved by 0.05 eV (root mean square; 4% of that gap), and 81 formation energies by 0.06, but 20 others, in which more than five atoms move over 0.5 Å, by 0.18 (15%). At the same structures, 16 r²SCAN levels differed in VASP by 0.04 eV, and 40 formation energies by 0.07 (root mean squares; 3 and 5% of the gap). From each method's conduction edge, 29 levels lay on average 0.57 eV higher in r²SCAN than in the RPA with G₀W₀'s edge, and 0.40 higher in HSE06 (19 and 14% of G₀W₀'s gap). DD-PBE0's and HISS's differed from the RPA's by 2 and 5% of it (root mean squares), though their gaps are 17% wider. Those tests were made before starts that rearrange the film were added at −1. With about twice the starts, that form's energy then stayed within 0.05 eV at 11 of 16 sites, fell at two, by up to 0.7 eV (about half of r²SCAN's gap), and rose at three, by up to 0.5. In cells eight times as large, 20 forms with two electrons trapped beside one H were relaxed again too. Five of the nine whose filled level lay over r²SCAN's conduction edge or within 0.3 eV of it gave them to the band, but none of 11 deeper ones. With their electrons kept, their levels moved by 0.05 eV (root mean square; 3% of r²SCAN's gap). ", "lab_check": "We found no measured thermodynamic level or formation energy of this defect in an amorphous film, so those and their trends with composition are unchecked. In crystalline ZnO, r²SCAN makes H on an O site a shallow donor, as is observed. Five of hydrogen's harmonic wavenumbers in crystalline ZnO and In₂O₃ were 5.3% from measured ones in r²SCAN (root mean square, with the stretches' anharmonicity taken out), which just misses our bar of 5%. This defect's two were 8% low and 5% high. HSE06's gap of amorphous InGaZnO₄ is 21% under measured ones, and DD-PBE0's and HISS's are 8 to 9% over.", "cell": {"atoms": "In18 Zn54 O81", "side_Å": 12.36, "film's_density_g/cm³": 6.03}, "site": "cell 4, site 100 (InZn3), an O that was chosen at random, apart from its cell's others", "that_O_in_the_perfect_film": {"its_metals_(and_how_many_O_each_has)": "Zn at 1.97 Å (4 O), Zn at 1.99 Å (4 O), Zn at 2.06 Å (5 O), In at 2.22 Å (6 O)", "Bader_charge_e": -1.27, "electron's_potential_energy_over_the_mean_at_O_eV": -0.15, "atoms_within_3.5_Å_xyz": "O 0.00 0.00 0.00; Zn -1.91 -0.15 0.47; Zn 0.48 -1.93 -0.04; Zn 1.38 1.40 0.61; In 0.50 0.36 -2.13; O 1.71 -1.40 -1.64; O 2.06 1.71 -1.40; O 0.77 1.43 2.60; O -2.48 1.71 0.79; O -1.26 1.83 -2.21; Zn -1.18 1.91 2.30; O -3.00 -0.60 -1.13; O -0.17 -1.72 2.78; O -0.83 -3.15 -0.78"}, "cell's_gap_eV": {"r²SCAN": 1.01, "HSE06": 2.14, "DD-PBE0": 2.85, "HISS": 3.04, "HSE06, relaxed": 2.18}, "calculated_static_permittivity_in_the_correction": 13.3, "charges": [{"charge": "+1", "starting_structures": "24", "hydrogen_is": "H on metal", "hydrogen": [{"nearest_O_Å": 2.74, "its_metals": "Zn at 1.68 Å (3 O), Zn at 1.72 Å (3 O)", "Bader_charge_e": -0.45}], "from_the_chosen_site_Å": 0.53, "film's_change": {"furthest_move": "Zn by 0.36 Å"}, "atoms_within_3.5_Å_xyz": "H 0.00 0.00 0.00; Zn -1.66 0.13 0.27; Zn 0.64 -1.58 -0.24; O 1.85 -0.96 -1.78; In 0.87 0.79 -2.53; Zn 1.93 2.03 0.49; O 0.11 -1.32 2.58; O -2.14 2.03 0.54; O -0.59 -2.81 -1.03; O -2.73 -0.25 -1.35; O 1.08 1.81 2.25; O -2.51 -1.49 1.14; Zn -0.88 2.30 2.06; O -0.87 2.16 -2.39; O 2.24 2.05 -1.42; O 2.07 -2.65 0.61; Zn 0.78 0.24 3.36", "H's_wavenumbers_cm⁻¹": [1423, 985, 571], "formation_energy_eV": {"r²SCAN": 2.96, "HSE06": 2.97, "DD-PBE0": 3.28, "HISS": 3.51, "HSE06, relaxed": 2.98}, "of_which_the_images'_correction_in_r²SCAN_eV": 0.11, "to_add_for_a_free_energy_eV": {"for its H, against 0.05 bar of H₂": {"100 °C": 0.3, "250 °C": 0.42}, "note": "Those two gases can't be in equilibrium together. In H₂, water sets a far lower potential for O, which wasn't calculated."}}, {"charge": "0", "starting_structures": "7, of which 6 gave electrons to the conduction band", "hydrogen_is": "H on metal", "hydrogen": [{"nearest_O_Å": 2.78, "its_metals": "Zn at 1.66 Å (3 O), Zn at 1.73 Å (3 O)", "Bader_charge_e": -0.45}], "trapped_electrons": {"of_the_highest_filled_level": "Zn with 3 O has 15% (and gains 0.25 e), In with 4 O has 15% (and gains 0.35 e)", "closest_of_those_metals": "Zn–In at 3.33 Å, against 3.06 in the perfect film"}, "from_the_chosen_site_Å": 0.74, "film's_change": {"furthest_move": "O by 1.43 Å", "move_over_0.5_Å": "5 O and 2 Zn", "bonds_broken": "1 In–O and 4 Zn–O", "bonds_made": "1 In–O and 4 Zn–O"}, "trapped_electrons'_Kohn–Sham_level_eV": {"r²SCAN": 0.17, "HSE06": -0.3, "DD-PBE0": -0.95, "HISS": -0.76, "HSE06, relaxed": -0.36}, "formation_energy_eV": {"r²SCAN": 4.95, "HSE06": 4.88, "DD-PBE0": 4.9, "HISS": 5.3, "HSE06, relaxed": 4.88}}, {"charge": "−1", "starting_structures": "120, of which 75 gave electrons to the conduction band and 10 trapped their charge elsewhere in the film", "hydrogen_is": "H on metal", "hydrogen": [{"nearest_O_Å": 2.802, "its_metals": "Zn at 1.65 Å (3 O), Zn at 1.70 Å (3 O)", "Bader_charge_e": -0.44}], "trapped_electrons": {"of_the_highest_filled_level": "In with 4 O has 18% (and gains 0.74 e), Zn with 3 O has 16% (and gains 0.41 e)", "closest_of_those_metals": "In–Zn at 2.80 Å, against 3.06 in the perfect film"}, "from_the_chosen_site_Å": 0.99, "film's_change": {"furthest_move": "O by 1.52 Å", "move_over_0.5_Å": "5 O and 2 Zn", "bonds_broken": "1 In–O and 4 Zn–O", "bonds_made": "1 In–O and 5 Zn–O"}, "atoms_within_3.5_Å_xyz": "H 0.00 0.00 0.00; Zn -1.60 0.39 -0.08; Zn 0.77 -1.34 -0.70; Zn 1.51 2.12 -0.25; O 0.13 -1.18 2.54; O 0.95 2.05 1.79; O -2.49 -1.25 0.76; O -0.54 -2.51 -1.48; O 2.04 -0.72 -2.09; Zn 0.67 0.54 3.01; O -2.59 0.06 -1.77; O -2.14 2.30 0.10; In 0.77 1.28 -2.82; O 2.15 -2.39 0.29; Zn -0.94 2.64 1.63; O -1.97 1.18 2.50; Zn 1.91 -1.89 2.23", "H's_wavenumbers_cm⁻¹": [1551, 967, 574], "trapped_electrons'_Kohn–Sham_level_eV": {"r²SCAN": -0.16, "HSE06": -0.79, "DD-PBE0": -1.46, "HISS": -1.32, "HSE06, relaxed": -0.83}, "formation_energy_eV": {"r²SCAN": 5.2, "HSE06": 4.86, "DD-PBE0": 4.55, "HISS": 4.88, "HSE06, relaxed": 4.83}, "of_which_the_images'_correction_in_r²SCAN_eV": 0.1, "to_add_for_a_free_energy_eV": {"note": "Those two gases can't be in equilibrium together. In H₂, water sets a far lower potential for O, which wasn't calculated."}}], "level_(+1/−1)_from_the_conduction_edge_eV": {"r²SCAN": 1.12, "HSE06": 0.94, "DD-PBE0": 0.64, "HISS": 0.69, "HSE06, relaxed": 0.92}, "stable_charge_at_the_conduction_edge,_before_any_hop": {"r²SCAN": "+1", "HSE06": "+1", "DD-PBE0": "+1", "HISS": "+1", "HSE06, relaxed": "+1"}, "those_methods_agree_on_it": true, "formation_energy_of_this_site's_vacancy_with_no_H,_before_any_settling_elsewhere,_by_charge_eV": {"+2": {"r²SCAN": 3.22, "HSE06": 3.37, "DD-PBE0": 4.01, "HISS": 4.41, "HSE06, relaxed": 3.42}, "0": {"r²SCAN": 4.05, "HSE06": 3.85, "DD-PBE0": 3.87, "HISS": 4.3, "HSE06, relaxed": 3.84}}, "energy_of_filling_it_from_H₂,_for_each_H,_with_electrons_at_the_conduction_edge_eV": {"from charge 0 to +1": {"r²SCAN": -1.1, "HSE06": -0.88, "DD-PBE0": -0.59, "HISS": -0.79, "HSE06, relaxed": -0.85}, "from charge +2 to +1": {"r²SCAN": -0.26, "HSE06": -0.41, "DD-PBE0": -0.73, "HISS": -0.91, "HSE06, relaxed": -0.43}}, "notes": ["At charge 0, in r²SCAN, HSE06 and relaxed HSE06, the highest filled level lies over the conduction edge or within 0.6 eV of it, so in a larger cell the band may take its electrons.", "At charge −1, in r²SCAN, the highest filled level lies over the conduction edge or within 0.3 eV of it, so in a larger cell the band may take its electrons."], "note_on_the_runs": "A run of rough relaxations has up to four, with the time of all and the steps of the longest.", "run_times": ["rough r²SCAN relaxations of a search, in our DFT code, 13 runs (153 atoms): 62 to 345 s each on 8 vCPUs (AMD EPYC).", "relaxations with a learned potential, and not DFT, 2 runs (153 atoms): 3 to 5 s each on one shared H100.", "rough r²SCAN relaxations of a search, in our DFT code, 55 runs (153 atoms): 93 to 1,414 s each on 4 vCPUs (AMD EPYC, AMD EPYC 9755, Intel Xeon).", "r²SCAN relaxation and single point, in our DFT code, 4 runs (153 atoms): 129 to 306 s each on 8 vCPUs (AMD EPYC, AMD EPYC 9755).", "single points in HSE06, DD-PBE0, HISS, with the search for lower states, in our DFT code, 3 runs (153 atoms): 37 to 131 s each on one H100.", "HSE06 relaxation and single point, in our DFT code, 3 runs (153 atoms): 24 to 54 s each on one H100.", "single points in HSE06, DD-PBE0, HISS, with the search for lower states, in our DFT code, 2 runs (153 atoms): 33 to 40 s each on one H200.", "HSE06 relaxation and single point, in our DFT code, 2 runs (153 atoms): 17 to 24 s each on one H200.", "r²SCAN force constants by finite differences, in our DFT code, 3 runs (153 atoms): 129 to 216 s each on 8 vCPUs (AMD EPYC, AMD EPYC 9755).", "the molecule O₂ in each method, in our DFT code (2 atoms): 72 s on one H200.", "the molecule H₂ in each method, in our DFT code (2 atoms): 55 s on one H200.", "rough r²SCAN relaxations of a search, in our DFT code (153 atoms): 7 s on one H200.", "r²SCAN relaxation and single point, in our DFT code (153 atoms): 16 s on one H200.", "single points in r²SCAN, HSE06, DD-PBE0, HISS, with the search for lower states, in our DFT code (153 atoms): 109 s on one H200.", "single points in HSE06, with the search for lower states, in our DFT code (153 atoms): 31 s on one H200."]}